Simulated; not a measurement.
{"formula": "TlI", "space_group": "Pm-3m", "property": "quasiparticle band gap", "method": {"name": "G₀W₀ from r²SCAN, without phonons or spin–orbit coupling, but for the values that name the coupling", "program": "dft", "known_error": "In our tests on nine simple compounds of Tl, Pb or Bi, G₀W₀ from r²SCAN was 0.3 eV too wide on average with spin–orbit coupling."}, "notes": ["For the gap with spin–orbit coupling, each band edge is moved as the coupling moves it in r²SCAN.", "Excitons absorb light below this gap: in our calculations on halides by 0.1 eV in a network with a narrow gap, as in PbI₂, and by 0.5 to 2.3 eV where the gap is wide or the complexes are separate, as in NaCl, LiF and Cs₂TiBr₆.", "The DFT code gives the quasiparticle levels, and our own scripts extrapolate them in plane waves and k-points and interpolate them onto a denser mesh of k-points.", "Coordinates of k are in the reciprocal axes of the conventional cell.", "The remaining notes are on the crystal's structure and ground state.", "A real form can lie above another if it is made at high pressure or temperature. DFT can also misrank two forms, as r²SCAN puts rutile above anatase, and hcp Co above bcc."], "values": {"band_gap_eV": 2.87, "gap_type": "indirect", "valence_top_at": "near k = (0.17, 0.17, 0.17)", "conduction_bottom_at": "R", "least_direct_gap_eV": 3.21, "least_direct_gap_at": "X", "numerical_error_eV": 0.06, "quasiparticle_weight_at_valence_top": 0.78, "quasiparticle_weight_at_conduction_bottom": 0.81, "gap_between_the_same_states_in_r²SCAN_eV": 1.93, "gap_between_the_same_states_with_bare_exchange_eV": 7.1, "band_gap_with_spin_orbit_eV": 1.97, "valence_top_with_spin_orbit_at": "X", "least_direct_gap_with_spin_orbit_eV": 2.82}, "measured": ["Measured on TlI (Cmcm): band gap 2.87 eV (single crystal, 2 K, polarised reflectance).", "Measured on TlI (Cmcm): band gap 2.79 eV.", "Measured on TlI (Cmcm): band gap 2.8 eV."], "structure": {"cell": {"a": 4.186}, "sites": [["Tl", "1a", 0, 0, 0], ["I", "1b", 0.5, 0.5, 0.5]], "relaxed_in": "r²SCAN+rVV10", "starting_structure": "a calculated one from the Materials Project"}, "ground_state": {"method": "r²SCAN+rVV10", "program": "dft", "energy_above_hull_meV_per_atom": 9, "band_gap_eV": 1.88, "band_gap_with_spin_orbit_eV": 0.98, "magnetic_order": "none"}, "notes_on_the_results": {"notes": ["G₀W₀ starts from r²SCAN without rVV10, whose gap on this structure is 1.93 eV.", "On 256 k-points, with the screening and the empty bands cut off at 100 eV, G₀W₀'s gap is an unconverged 2.60 eV. Extrapolating the mesh, from 128 and 256 points, changes that by +0.01 eV. Extrapolating the basis, by runs with harder PAW files and cutoffs of up to 400 eV on a coarser mesh, and by a remainder that is fitted to higher cutoffs in small cells, changes it by +0.26 eV. An edge lies between the mesh's points, where the correction is interpolated. The numerical error is about ±0.06 eV, mostly from the basis.", "The remaining notes are on the crystal's structure and ground state.", "The crystal lies 9 meV per atom above another structure of this formula, a measured one (COD 9008981) in space group Cmcm."]}, "run_times": {"this_property": ["G₀W₀@r²SCAN quasiparticle energies with their ground state, 7 runs (2 atoms): from 6 s (2×2×2 k-mesh, 182 bands, 100 eV screening cutoff) to 50 s (2×2×2 k-mesh, 1,351 bands, 400 eV screening cutoff) on 4 vCPUs (Intel Xeon), summing to 2.2 min.", "r²SCAN+rVV10 single point with band energies, 2 runs (2 atoms, 128 k-points): 6 s (bands at 19 k-points) and 6 s (bands at 1 k-point) on 4 vCPUs (Intel Xeon).", "r²SCAN single point, 2 runs (2 atoms): 2 s (128 k-points) and 3 s (500 k-points) on 4 vCPUs.", "r²SCAN single point with band energies, 3 runs (2 atoms, 128 k-points): from 3 s (bands at 50 k-points) to 4 s (bands at 7 k-points) on 4 vCPUs, summing to 11 s.", "r²SCAN+SOC single point with band energies (2 atoms, 128 k-points, with a search for the band edges over many further k-points): 9 s on 4 vCPUs (Intel Xeon).", "r²SCAN single point with band energies (2 atoms, 128 k-points, bands at 1 k-point): 5 s on 4 vCPUs (Intel Xeon).", "Together these used 12 vCPU-minutes."]}}